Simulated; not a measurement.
{"formula": "FeNb2O6", "space_group": "Pbcn", "property": "a calculation that gave no result", "of": {"calculation": "a search for hops corrected in HSE06", "settings": {"ion": "O", "by": "vacancy", "directions": 1}}, "method": {"name": "a search for hops corrected in HSE06, for the crystal as relaxed in r²SCAN+U (U = 2.5 eV on Fe)", "program": "dft"}, "notes": ["The remaining notes are on the crystal's structure and ground state.", "In our tests on oxides, the gap in r²SCAN with a U missed measured ones by 0.5 eV on average, and was about as often too wide as too narrow.", "r²SCAN+U can choose the wrong magnetic order, or give one to a crystal that really has none."], "caution": "Some of these results are doubtful; see the notes after them.", "structure": {"cell": {"a": 14.284, "b": 5.765, "c": 5.051}, "sites": [["Fe", "4c", 0, 0.168, 0.25], ["Nb", "8d", 0.1607, 0.3171, 0.7453], ["O", "8d", 0.0807, 0.1155, 0.8985], ["O", "8d", 0.0966, 0.3987, 0.4234], ["O", "8d", 0.2444, 0.3736, 0.0724]], "relaxed_in": "r²SCAN+U (U = 2.5 eV on Fe)", "starting_structure": "a measured one from the Crystallography Open Database"}, "ground_state": {"method": "r²SCAN+U", "program": "dft", "energy_above_hull_meV_per_atom": 0, "magnetic_order": "antiferromagnetic", "kind_of_order_is_decided_in_this_method": false}, "notes_on_the_results": {"notes": ["Those differ slightly, which adds to the error of any difference between the runs, and can by itself fail a check.", "No barrier is given for O by vacancies, since in the vacancy's supercell, atoms over 4.5 Å from the vacancy ended with their orbitals filled otherwise than in the perfect crystal. The search ran in the learned potential PET-OMat, in a supercell of 72 atoms that repeats every 7.7 Å, with the crystal's lattice held. The vacancy is made by removing O²⁻, against a uniform background charge. The lattice is r²SCAN+U's, and HSE06's own could give another barrier. r²SCAN+U by the DFT code ran first, and put the saddle that seems to limit the path at 1.09 eV above one form of the vacancy, which needn't be the lowest in r²SCAN+U, with no correction for the cell's size. That isn't HSE06's value. As the potential relaxes it, without DFT, the vacancy is lowest at O1. It is 0.19 eV higher at O2 and 0.44 eV higher at O3. In HSE06, with the potential's correction for the cell's size, O1 is the lowest, and O2 is 0.35 eV higher. Energies are counted from the vacancy's lowest form, and the potential's values, with the same correction for the cell's size, are in brackets. Those values and all of the potential's other figures below come from structures that the potential relaxed and DFT didn't. The vacancy's hops calculated in HSE06 are one from O1 to O2, of 2.81 Å, with its saddle at 0.77 eV (0.88); one from O1 to O2, of 2.91 Å, at 0.94 eV (0.97). The potential's own energies, on structures that it relaxed and DFT didn't, give 0.97 eV. Taken as they stand, DFT's give a path along c at 0.94 eV, which includes −0.09 eV for the cell's size, from structures that the potential relaxed and DFT didn't. That figure fails a check, so it may be far off, and doesn't count as a value. In the supercell the potential has 1.06 eV for the saddle that limits its own easiest path, and on the same structures, with no atom moved, a second potential, MACE-MPA-0, has 1.06 eV.", "The remaining notes are on the crystal's structure and ground state.", "The magnetic order is undecided, since the lowest states are too close to rank with confidence.", "The gap depends on the order: in r²SCAN+U and on the same k-points, another state, with a net moment of 4.0 μB per formula unit, has a gap that is 0.11 eV narrower."]}, "run_times": {"this_calculation": ["HSE06 single point, 12 runs (spin-polarised): from 39 s (36 atoms, 4 k-points) to 3.6 min (71 atoms, 1 k-point, charged cell) on 16 vCPUs, summing to 29 min.", "r²SCAN+U single point, 13 runs (spin-polarised): from 10 s (36 atoms, 4 k-points) to 2.9 min (71 atoms, 1 k-point, charged cell) on 4 vCPUs, summing to 25 min.", "The learned potential PET-OMat, relaxations and nudged elastic bands for a vacancy's hops, then single points of the smaller cell in MACE-MPA-0 (71 atoms, at least 18 paths, minima and saddles relaxed again with 287 atoms): 46 min on 16 vCPUs (AMD EPYC).", "The learned potential PET-OMat, finite-difference Hessian to precondition DFT's steps, 4 runs (71 atoms): 41 to 46 s each on 4 vCPUs (AMD EPYC), summing to 2.9 min.", "r²SCAN+U single point, with its SCF unconverged, 4 runs (71 atoms, 1 k-point, spin-polarised, charged cell): 6.0 to 20 min each on 4 vCPUs, summing to 42 min.", "r²SCAN+U single point (71 atoms, 1 k-point, spin-polarised, charged cell): 22 s on one H100 GPU.", "r²SCAN+U single point, 3 runs (71 atoms, 1 k-point, spin-polarised, charged cell): 2.2 to 8.5 min each on 16 vCPUs, summing to 15 min.", "Together these used 29 vCPU-hours and 22 s of an H100."]}}